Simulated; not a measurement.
{"formula": "NdAlO3", "space_group": "R-3c", "property": "the electronic and static permittivities, Born charges and optical vibrations at Γ", "method": {"name": "the dielectric response, starting from the crystal as relaxed in HSEsol", "program": "our DFT code", "run_in": "HSEsol", "as_run": ["Our DFT code calculated the response to a field and the vibrations at Γ by perturbation theory in HSEsol, for the relaxed crystal."], "by_quantity": ["birefringence: HSEsol, of the electrons alone, at long wavelengths; in size", "refractive index: HSEsol, of the electrons alone, at long wavelengths"], "in_general": "Perturbation theory gives the electronic permittivity and, except in most magnets, the Born charges. Where it can't take the ground state's functional, another stands in. Harmonic vibrations give the ions' part. Against measurements, r²SCAN's electronic permittivity was typically 5% off (HSE06's 2%), at worst 31% high or 66% low, and the top frequency 3%. Across 120 crystals, r²SCAN's static permittivity was typically 4% off below 20, and 21% above. Our DFT code gives the electrons' response and force constants. A repeat uses VASP. Our own scripts take slopes where runs give only forces or Berry phases, impose symmetry and sum rules, find the modes, and apply Gonze and Lee's formulas.", "caveats": ["Our PAW files hold the 4f electrons of Nd in the core, as those of a trivalent ion, so its 4f moments and levels are left out unless a method treats that shell by name."]}, "notes": ["Our DFT code calculated the response to a field and the vibrations at Γ by perturbation theory in HSEsol, for the relaxed crystal."], "structure": {"cell": {"a": 5.291, "c": 12.788}, "sites": [["Nd", "6a", 0, 0, 0.25], ["Al", "6b", 0, 0, 0], ["O", "18e", 0.4505, 0, 0.25]], "relaxed_in": "HSEsol", "starting_structure": "a calculated one from the Materials Project"}, "values": {"electronic_permittivity": 4.1, "static_permittivity": 22.2, "refractive_index": 2.025, "birefringence": 0.026, "lowest_optical_vibration_at_Γ_in_cm⁻¹": 55, "highest_vibration_at_Γ_without_the_longitudinal_shift_in_cm⁻¹": 794, "highest_vibration_at_Γ_with_the_longitudinal_shift_in_cm⁻¹": 794}, "notes_on_the_results": {"notes": ["Electronic permittivity ε∞, with the ions held: 4.13 in the plane of a and b and 4.03 along c, with a mean of 4.10. Well below the gap and above the vibrations, the mean gives a refractive index of 2.025, and the birefringence is 0.026, with the lower index for a field along c.", "Born charges in e, as means over directions: Nd +4.17, Al +2.95, O −2.38.", "Static permittivity, with the ions free and the cell held: 18.6 in the plane of a and b and 29.3 along c, with a mean of 22.2. Of the 18.1 that the ions add to the mean, 7.16 comes from the vibration at 154 cm⁻¹ (kinetic energy 55% O, 33% Nd and 12% Al), 6.42 from that at 207 cm⁻¹ (54% O, 31% Nd and 16% Al) and 2.93 from that at 450 cm⁻¹ (59% Al and 41% O). The polar vibrations' mean frequency, weighted by what each adds and taken over inverse squares, is 195 cm⁻¹.", "Optical vibrations at Γ, without the longitudinal shift, run from 55 to 794 cm⁻¹, and number 27. The lowest one's kinetic energy is 83% O and 17% Nd, and the highest one's 100% O. With the field that a long polar wave brings, the polar vibrations reach 780 cm⁻¹ at most, so the highest frequency is still the 794 of one that isn't polar."]}, "run_times": {"this_calculation": ["Our DFT code, HSEsol DFPT Γ-point phonons with their ground state (10 atoms, 108 k-points): 5.5 min on 16 vCPUs (AMD EPYC).", "Our DFT code, HSEsol single point (10 atoms, 3×3×3 k-mesh): 15 s on 16 vCPUs (AMD EPYC).", "Our DFT code, HSEsol DFPT permittivity and Born charges with their ground state (10 atoms, 3×3×3 k-mesh, 4×4×4 k-mesh for the field's response in a reduced basis, 3×3×3 k-mesh for the exact exchange in that response): 6.0 min on 16 vCPUs (Intel Xeon).", "Together these used 3.2 vCPU-hours."]}}